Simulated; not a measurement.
{"formula": "Ta2Ni5", "space_group": "Ibam", "property": "orbital make-up of the electronic states", "method": {"name": "r²SCAN, with Löwdin's projections of the states", "program": "our DFT code", "known_error": "In our tests on 61 crystals, our DFT code and VASP agreed within 0.05 eV on a centre and 1 point on a share nine times in ten, but another choice of orbitals often changes a share by 10 to 60% of itself, and typically moves a centre by 0.1 eV, or by 0.3 for an early metal's d and 0.7 for a metal's p."}, "notes": ["Our DFT code projects the states on free atoms' orbitals, made orthogonal by Löwdin's method, and our own script averages over energy, so counts and shares are approximate.", "A shell's centre is the mean energy of the middle 80% of its filled states, over all its element's atoms, and its marks are the means around their 10% and 90% points. Its count includes its share of the bonds, so a formally empty shell has one too.", "Energies are from the Fermi level, and states are counted down to −12 eV, or −17 for Ta 5d. A shell may have gaps between its marks, so its centre is a mean and needn't be a level. Weight in a distant band can pull a mark far out, and the centre too.", "Densities of states are of both spins, and are converged to about 5%, except beside narrow peaks and in dips. Those at the Fermi level are averaged over about 0.1 eV, so beside a steep edge they take in its tail.", "The rest of the states lies in shells that aren't named, such as most elements' outer s, or in no orbital, as between the atoms. Most metals' empty p shells aren't projected on, so their neighbours' counts and shares take in part of that weight.", "These states are calculated without spin–orbit coupling, which would split Ta 5d."], "values": {"filled_shells": {"Ta 5d": {"electrons_per_atom": 4.1, "centre_eV": -3.06, "lower_mark_eV": -5.2, "upper_mark_eV": -0.6}, "Ni 3d": {"electrons_per_atom": 8.8, "centre_eV": -2.36, "lower_mark_eV": -4.1, "upper_mark_eV": -0.9}}, "states_at_the_fermi_level_per_eV_per_atom": 0.95, "mean_states_per_eV_per_atom_in_ranges_from_the_fermi_level": {"−1.5 to 0 eV": 1.37, "−0.3 to 0 eV": 0.78, "0 to 0.3 eV": 0.85, "0 to 1.5 eV": 0.62}, "shares_at_the_fermi_level_percent": {"Ni 3d": 51, "Ta 5d": 35, "the rest": 14}, "states_at_the_fermi_level_per_eV_per_atom_of_its_element": {"Ta 5d": 1.15, "Ni 3d": 0.68}}, "structure": {"cell": {"a": 6.353, "b": 10.935, "c": 5.016}, "sites": [["Ta", "8j", 0.1824, 0.3988, 0], ["Ni", "4a", 0, 0, 0.25], ["Ni", "8g", 0, 0.2222, 0.25], ["Ni", "8j", 0.2223, 0.6295, 0]], "relaxed_in": "r²SCAN", "starting_structure": "a calculated one from the Alexandria database"}, "ground_state": {"method": "r²SCAN", "program": "our DFT code", "energy_above_hull_meV_per_atom": 85, "magnetic_order": "none"}, "notes_on_the_results": {"notes": ["Within 1.5 eV of the Fermi level the density of states, per eV and atom and averaged over about 0.1 eV, is highest (2.34) at the lower end of that range. Within 1.5 eV of the Fermi level it is lowest (0.49) at +1.40 eV."]}, "run_times": {"this_property": ["Our DFT code, r²SCAN single point with density of states (14 atoms, 8×8×8 k-mesh, 15×15×15 k-mesh for the density of states): 86 s on 16 vCPUs (Intel Xeon)."]}}